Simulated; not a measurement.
{"formula": "Sr6NiCu", "space_group": "P-31c", "property": "magnetic ground state among collinear orders", "method": {"name": "r²SCAN", "program": "dft", "known_error": "On metals of V to Ni other than oxides and halides in our tests, it told rightly whether a magnet has a net moment or is an antiferromagnet in 82 of 96, made strong magnets' net moments 14% too large on average, and gave moments to 13 of 22 that have no magnetic order. Its competing phases and elements may have used any of our builds. Put on one zero, their energies agreed within 0.13 meV per atom in nine of ten, but about one magnetic run in fifty ended in another state."}, "notes": ["The moments are spins alone, and a site's is that within a sphere whose radius is about 0.4 of its atom's shortest bond.", "Plain r²SCAN's moments in the antiferromagnetic metals that we tested were about right where the measured ones are large, but 1 to 2 μB too high where those are about 2 μB or less. Plain r²SCAN also gives moments, small or large, to many metals that have no magnetic order."], "caution": "Some of these results are doubtful; see the notes after them.", "values": {"magnetic_order": "antiferromagnetic", "kind_of_order_is_decided_in_this_method": false, "net_moment_μB_per_formula_unit": 0.0, "site_moments_μB": {"Ni": [0.15, -0.15]}}, "structure": {"cell": {"a": 7.446, "c": 14.307}, "sites": [["Sr", "12i", 0.0053, 0.3266, 0.1218], ["Ni", "2b", 0, 0, 0], ["Cu", "2c", "1/3", "2/3", 0.25]], "relaxed_in": "r²SCAN", "starting_structure": "a calculated one from the Alexandria database"}, "ground_state": {"method": "r²SCAN", "program": "dft", "energy_above_hull_meV_per_atom": 59}, "notes_on_the_results": {"notes": ["By their coarse meshes of k-points, the list's energies can be several meV off.", "The magnetic order is undecided, since the lowest states are too close to rank with confidence. The values are for one of them. Spins are opposed in half of the Ni–Ni pairs at 7.15 Å and in none at 7.45 Å. The spins form (001) layers 7.2 Å apart, two up and two down.", "This is the lowest state found from seven collinear starts. The list's distances and energies, per Ni, are from rougher runs with fewer k-points, on the structure relaxed from parallel spins. With the two compared states relaxed and with the full k-points, this state lies 2.2 meV per Ni below parallel spins."]}}